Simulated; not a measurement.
{"fragment": "Mo", "formula": "Mo", "covered_by": "O*, 18 in the cell, or 14.5 a nm²", "face": "tetragonal MoSi₂(112)", "about": "Part of a network of reactions for the thermal atomic layer deposition of MoSi2 on itself. The slab was cut from the crystal at rev-vdW-DF2's lattice (a = 3.215, c = 7.867 Å), and is 8.3 Å thick, with its lowest 57% of atoms held and Si outermost. In rev-vdW-DF2 it had the lowest surface energy of 19 endings of 9 low-index faces that aren't polar, each in its smallest cell, at chemical potentials midway between those of the film's equilibria with its two neighbouring solids. In rev-vdW-DF2's tests of this slab with Cl, CO and an adatom, a finer k-mesh than the energies' moved an energy of adsorption by up to 0.02 eV (1.8%), a wider cell (where the site was the same) by 0.03 eV (2.3%), and more held layers by 0.09 eV (7.4%), where the percentages are of those energies' mean size. Its outer atoms shift off their symmetric places, in patterns that lie within 0.02 eV a cell of one another. The film is taken to be this form of the crystal, though it may grow in another, or be amorphous.", "method": "Plane-wave PAW DFT in our DFT code. rev-vdW-DF2 made the structures and vibrations, from starts that learned potentials proposed, and r²SCAN+rVV10, optB88-vdW and RPBE are single points on those structures. optB88-vdW is close kin to rev-vdW-DF2, so their agreement shows little. RPBE has no dispersion, so it binds large fragments too weakly, to the slab and to each other. A star marks what is adsorbed. Energies are electronic, with no zero-point energy unless they say so. PET-MAD ran with D3 dispersion. The slab is Mo24Si60, with its lowest 48 atoms held, in a cell of 1.24 nm² by 22.5 Å, with a dipole correction. Its k-mesh is 2×2 shifted for structures and 3×3 for energies, which are extrapolated from a Gaussian smearing of 0.2 eV. Each energy had a search for lower electronic states. rev-vdW-DF2's also tested for a magnet, and the other methods have spin only where it found one. In a bond or a structure the slab's atoms are marked (s) and the layer's (l), and z is from the slab's highest atom under the layer alone. Atoms count as bonded within 1.22 times the sum of their covalent radii plus 0.1 Å, and hollows of different stacking aren't told apart. Wavenumbers are with the slab held still, so by the reduced mass the stretch of a bond to one of its atoms is too low, by up to about half where that atom is much the lighter. The layer is held still too, so the stretch of a heavy atom's bond to one of its light atoms can be several times too low. The layer's copies are spectators, and whatever the equation names is added to them. Every structure has that same count, which stay whole on the slab but are arranged anew, and its energy is taken against the layer alone, as its own search arranged it, which needn't be the lowest way. What is added can squeeze the spectators into the rest of a small cell, which can cost more than on a wide face at this coverage. Only a metal atom that is added, bare or in a complex, may bond to spectators, and not if one of its ligands is their like. Any other bond to one counts as another species, and so as another step. Whether such a layer would form, or last at a process's temperature, isn't tested here.", "the_layer_alone_in_rev-vdW-DF2": {"copies_by_their_bonds": {"O to 2 Si": 11, "O to 1 Mo and 2 Si": 6, "O to 1 Mo and 1 Si": 1}, "it_rebuilds_the_face": "It moves atoms of the slab by up to about 1.6 Å."}, "known_errors": ["Against 9 binding energies of H, O and small molecules on Ru, Rh and Ir, derived from measurements, the mean absolute error was 0.33 eV (29% of the mean size) in rev-vdW-DF2, 0.49 (43%) in r²SCAN+rVV10, 0.33 (29%) in optB88-vdW and 0.29 (25%) in RPBE. In rev-vdW-DF2, all of them were too strong. RPBE's error is mostly that of NH₃ and two alkanes, which it binds too weakly or not at all. In rev-vdW-DF2, 7 differences between them of over 0.2 eV (0.61 on average) were 25% off, and 100% had the right sign. So rev-vdW-DF2 missed our pass mark (0.2 eV and 25%, with differences under 50% off and 85% right in sign). Trends between faces are barely tested. No measured case had a halogen, a precursor or a large ligand, or was on Mo or a compound.", "That check is of clean faces. Among spectators only two values were checked, water's binding among O on Ru and CO's barrier to burning among O on Rh (with 0.44 of a layer, against the measured 0.5), and the mean absolute error was 0.18 eV (20% of the mean size) in rev-vdW-DF2, 0.33 (37%) in r²SCAN+rVV10, 0.18 (21%) in optB88-vdW and 0.27 (30%) in RPBE. These are too few for a pass.", "A lower arrangement may exist. A fragment that is no step's reactant has seldom had such a start.", "Of 161 random states and tops on covered faces, a search twice as long from another seed found one lower by over 0.1 eV for 29 (18%), by 1.12 eV at most, and only a higher one for 25. It found one for 1 of the 2 that had none.", "In 14 random cases with no spin in the narrower cells, VASP's r²SCAN+rVV10 gave the saddles' heights over their two ends within 0.008 eV of this program's on average (1.0% of their mean size), and 0.04 eV at worst."], "search": "The learned potential PET-MAD relaxed 62 starts, and then 32 changes to the lowest. Some were set aside, as one of the slab's atoms left its site (15 starts); a spectator rose out of contact with the slab (8 starts); two spectators came within bonding distance (2 starts). Another learned potential relaxed the lowest again. DFT relaxed 1 of the proposed structures.", "reaction": "Mo(solid) → Mo*", "its_energy_eV": {"covered": {"rev-vdW-DF2": 0.6, "r²SCAN+rVV10": 0.34, "optB88-vdW": 0.62, "RPBE": 0.55, "range": "0.28 eV, 53% of their mean size (0.28 eV without RPBE)", "signs": "agree"}, "clean": {"rev-vdW-DF2": 0.7, "r²SCAN+rVV10": 0.64, "optB88-vdW": 0.71, "RPBE": 0.48}}, "rise_from_the_clean_face_eV": {"rev-vdW-DF2": -0.1, "r²SCAN+rVV10": -0.3, "optB88-vdW": -0.09, "RPBE": 0.07, "range": "0.37 eV, 264% of their mean size (0.21 eV without RPBE)", "signs": "differ, but only by RPBE's"}, "in_rev-vdW-DF2": {"bonded": "Mo to 3 Mo and 3 Si; Mo to a spectator's O (×2)", "bonded_on_the_clean_face": "Mo to 2 Mo and 5 Si", "bonds_to_the_slab_Å": {"Mo1–Si(s)": [2.42, 2.53, 2.63], "Mo1–Mo(s)": [2.46, 2.68, 3.19]}, "bader_charge_e": 0.77, "work_function_eV": {"the_layer_alone": 6.2, "with_it": 5.8}, "wavenumbers_cm-1": "216 233 258", "to_the_nearest_spectators_Å": ["Mo1–O(l) 2.10", "Mo1–O(l) 2.13", "Mo1–O(l) 3.51"], "structure_Å": "Mo1 0.00 0.00 -0.99; Mo(s) 0.65 0.55 -4.07; Si(s) -0.98 -1.06 -3.06; Mo(s) -1.79 1.16 -2.21; Mo(s) 1.41 -1.87 -2.30; Si(s) 2.35 0.37 -1.47; Si(s) 0.36 2.59 -0.71; O(l) -0.09 -2.09 -0.76; O(l) -1.97 0.13 -0.21; O(l) 1.61 2.75 0.48"}, "notes_on_the_results": {"doubts": ["Mo*, with the layer, moves an atom of the slab by about 1.79 Å, so it doesn't simply lie on the face as that was cut."]}, "run_times": ["a search for a fragment's layers with the learned potential PET-MAD (105 atoms): 2,355 s on 16 vCPUs (AMD EPYC).", "anneals by molecular dynamics, and relaxations with a learned potential, and not DFT (102 atoms): 101 s on one shared H100.", "relaxations with a learned potential, and not DFT, 2 runs (102 to 103 atoms): 1 s each on one shared H100.", "rev-vdW-DF2 relaxation of a slab in our DFT code, 5 runs (102 to 103 atoms): 59 to 112 s each on 16 vCPUs (AMD EPYC).", "rev-vdW-DF2 single point on a slab in our DFT code, with a search for lower electronic states, 4 runs (102 to 103 atoms): 20 to 452 s each on 16 vCPUs (AMD EPYC, Intel Xeon).", "a search for a fragment's poses with the learned potential PET-MAD (85 atoms): 73 s on 16 vCPUs (AMD EPYC).", "a search for a fragment's poses among spectators with the learned potential PET-MAD (103 atoms): 724 s on 16 vCPUs (Intel Xeon).", "r²SCAN+rVV10 single point on a slab in our DFT code, with a search for lower electronic states, 2 runs (102 to 103 atoms): 90 to 393 s each on 16 vCPUs (AMD EPYC, Intel Xeon).", "optB88-vdW single point on a slab in our DFT code, with a search for lower electronic states, 2 runs (102 to 103 atoms): 80 to 81 s each on 16 vCPUs (Intel Xeon).", "RPBE single point on a slab in our DFT code, with a search for lower electronic states, 2 runs (102 to 103 atoms): 66 to 103 s each on 16 vCPUs (Intel Xeon).", "rev-vdW-DF2 force constants of an adsorbate by finite differences in our DFT code (103 atoms): 73 s on 16 vCPUs (AMD EPYC)."]}